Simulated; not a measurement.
{"material": "amorphous Y₀.₈Al₀.₂O₁.₅ on SiGe", "family": "amorphous insulators on silicon, germanium and other cubic channels", "design": {"channel": "SiGe", "host": "Y", "guest": "Al", "share": 0.2, "nitrogen": 0}, "what": "one periodic stack of amorphous Y₀.₈Al₀.₂O₁.₅ and SiGe(001), with two interfaces", "formula": "Al10Y40Ge44O91Si44", "method": "A stack is periodic, with two abrupt interfaces on SiGe(001), and has no native oxide, interlayer, hydrogen or fixed charge. The insulator has just enough extra anions to take the electrons of the faces' cut bonds. The channel is an unstrained, ordered cell of eight atoms, and not a random alloy. The insulator was melted and quenched between the faces by the learned potential PET-MAD, with every mass set to 25 u, under restraints that keep the channel whole, its back bonds free of anions, the anions apart and the film unpolarised. Then r²SCAN relaxed it for up to about eight steps at one k-point, with the channel's inner planes held, and lined up the two sides by the potentials at their atoms. The insulator's edges are medians over 6 cells of the glass alone, which PET-MAD quenched and r²SCAN relaxed. They are from PBE0 with 1/ε∞ of exact exchange, in one snapshot of PET-MAD's zero-point and 300 K vibrations. The channel's edges are HSE06's at r²SCAN's lattice, with the valence edge raised as spin–orbit coupling raises r²SCAN's. The code is our DFT code, but for the channel's lattice and spin–orbit shift and the glass's ε∞, which are VASP's.", "check_against_measurements": {"summary": "This method failed its check, against internal photoemission from one group on 12 channels and photoemission from seven groups on silicon. Between channels, a change in the insulator's conduction edge over the channel's valence edge was 0.68 eV off (root mean square), where 0.5 was allowed and predicting no change gives 0.70. A change of insulator was 0.69 eV off for electrons, against 0.64, and 0.87 for holes, against 0.92. Without silica, both were about twice as far off as predicting no change. Against internal photoemission, the conduction edges of insulators other than silica lay 0.5 eV too low on silicon, on average, and 0.5 eV too high on germanium. Barriers for holes were 0.7 eV too high on average, and Al₂O₃'s and HfO₂'s on silicon 0.9 to 2.3 eV too high. Nine of the alloy channels weren't compared, SiGe among them. The channel's gap, which the barrier for electrons subtracts, is unchecked, as are the density, the permittivity and the bonds.", "properties": {}}, "caveats": ["The potential feels no long-range field, and it sets where the ions near the interface end up, and so the interface's dipole. Melting eight pairs again in r²SCAN moved their mean barriers by up to 0.7 eV, and the standard errors leave that out.", "A stack has a gap if r²SCAN gives it over 0.3 eV at its one k-point. The others are averaged in, and the mean is unsound if they are the majority.", "By our own rule, a cell is partly crystallised if its cations' strongest Bragg peak is over half a perfect crystal's. Glassy ones have 0.15 to 0.4 of it, and some lie between.", "The hybrid's gaps of these glasses can miss those of real films by about 2 eV either way. Silica's is 9.9 eV against a measured 8.9 (Afanas'ev and Stesmans, 2000)."], "this_stack": {"electron_barrier_ev": 2.178, "hole_barrier_ev": 3.035, "r2scan_gap_at_one_k_point_ev": 1.14}, "mean_of_all_stacks": {"electron_barrier_ev": 2.325, "hole_barrier_ev": 2.889, "percent_with_a_gap": 80.0}, "partly_crystallised": false, "strongest_bragg_peak_of_the_cations": 0.184, "mean_atom_of_the_channel_faces": {"bonds_to_insulator_anions": 2.062, "bonds_to_insulator_cations": 0.0, "bonds_along_the_face": 0.0, "share_with_under_four_bonds": 0.0}, "largest_force_left_ev_angstrom": 0.052, "quench_ps": 13.8, "structure_from_learned_potential": {"lattice_angstrom": [[11.106, 0.0, 0.0], [0.0, 11.106, 0.0], [0.0, 0.0, 32.562]], "sites_fractional": [["Si", 0.9922, 0.9797, 0.4285], ["Ge", 0.278, 0.2839, 0.4309], ["Si", 0.0283, 0.5267, 0.4269], ["Ge", 0.233, 0.7418, 0.4305], ["Si", 0.5199, 0.0349, 0.4276], ["Ge", 0.7378, 0.2342, 0.4186], ["Si", 0.4876, 0.4891, 0.4242], ["Ge", 0.7719, 0.779, 0.4267], ["Si", 0.127, 0.3812, 0.3862], ["Ge", 0.3785, 0.135, 0.3849], ["Si", 0.1209, 0.8736, 0.3843], ["Ge", 0.3764, 0.6294, 0.3852], ["Si", 0.6189, 0.3791, 0.3815], ["Ge", 0.8909, 0.1199, 0.3833], ["Si", 0.6156, 0.8814, 0.3868], ["Ge", 0.8841, 0.6294, 0.385], ["Si", 0.0084, 0.2529, 0.3424], ["Ge", 0.2486, 0.0031, 0.3432], ["Si", 0.0047, 0.7512, 0.3406], ["Ge", 0.2484, 0.5042, 0.3417], ["Si", 0.5027, 0.2507, 0.3399], ["Ge", 0.7483, 0.0007, 0.3422], ["Si", 0.5034, 0.7514, 0.3429], ["Ge", 0.7502, 0.5045, 0.3421], ["Si", 0.1223, 0.125, 0.2984], ["Ge", 0.3778, 0.375, 0.2984], ["Si", 0.1223, 0.625, 0.2984], ["Ge", 0.3778, 0.875, 0.2984], ["Si", 0.6223, 0.125, 0.2984], ["Ge", 0.8778, 0.375, 0.2984], ["Si", 0.6223, 0.625, 0.2984], ["Ge", 0.8778, 0.875, 0.2984], ["Si", 0.0027, 0.0, 0.2558], ["Ge", 0.2472, 0.25, 0.2558], ["Si", 0.0027, 0.5, 0.2558], ["Ge", 0.2472, 0.75, 0.2558], ["Si", 0.5027, 0.0, 0.2558], ["Ge", 0.7472, 0.25, 0.2558], ["Si", 0.5027, 0.5, 0.2558], ["Ge", 0.7472, 0.75, 0.2558], ["Si", 0.1223, 0.375, 0.2132], ["Ge", 0.3778, 0.125, 0.2132], ["Si", 0.1223, 0.875, 0.2132], ["Ge", 0.3778, 0.625, 0.2132], ["Si", 0.6223, 0.375, 0.2132], ["Ge", 0.8778, 0.125, 0.2132], ["Si", 0.6223, 0.875, 0.2132], ["Ge", 0.8778, 0.625, 0.2132], ["Si", 0.0027, 0.25, 0.1705], ["Ge", 0.2472, 0.0, 0.1705], ["Si", 0.0027, 0.75, 0.1705], ["Ge", 0.2472, 0.5, 0.1705], ["Si", 0.5027, 0.25, 0.1705], ["Ge", 0.7472, 0.0, 0.1705], ["Si", 0.5027, 0.75, 0.1705], ["Ge", 0.7472, 0.5, 0.1705], ["Si", 0.1223, 0.125, 0.1279], ["Ge", 0.3778, 0.375, 0.1279], ["Si", 0.1223, 0.625, 0.1279], ["Ge", 0.3778, 0.875, 0.1279], ["Si", 0.6223, 0.125, 0.1279], ["Ge", 0.8778, 0.375, 0.1279], ["Si", 0.6223, 0.625, 0.1279], ["Ge", 0.8778, 0.875, 0.1279], ["Si", 0.0063, 0.9993, 0.0845], ["Ge", 0.25, 0.2501, 0.0838], ["Si", 0.9986, 0.5054, 0.0834], ["Ge", 0.2393, 0.7554, 0.0829], ["Si", 0.4989, 0.0066, 0.0839], ["Ge", 0.7474, 0.2514, 0.0836], ["Si", 0.5046, 0.4992, 0.0871], ["Ge", 0.748, 0.7489, 0.0856], ["Si", 0.127, 0.382, 0.0423], ["Ge", 0.3862, 0.1361, 0.0373], ["Si", 0.1122, 0.8776, 0.0356], ["Ge", 0.3846, 0.6304, 0.0473], ["Si", 0.6232, 0.3848, 0.0417], ["Ge", 0.8919, 0.132, 0.0426], ["Si", 0.6204, 0.8777, 0.0448], ["Ge", 0.8902, 0.6471, 0.0395], ["Si", 0.0258, 0.2497, 0.9981], ["Ge", 0.2336, 0.03, 0.995], ["Si", 0.9873, 0.7983, 0.9789], ["Ge", 0.2783, 0.4952, 0.0027], ["Si", 0.4951, 0.283, 0.9945], ["Ge", 0.7691, 0.9877, 0.0045], ["Si", 0.5113, 0.741, 0.0039], ["Ge", 0.7268, 0.5405, 0.0002], ["O", 0.9283, 0.5009, 0.8767], ["O", 0.2552, 0.5557, 0.9526], ["Y", 0.2862, 0.1123, 0.7137], ["O", 0.5533, 0.3822, 0.6763], ["Al", 0.5154, 0.0394, 0.525], ["O", 0.1652, 0.3149, 0.5923], ["O", 0.6281, 0.1869, 0.7975], ["Al", 0.849, 0.7882, 0.5205], ["O", 0.1304, 0.6613, 0.8858], ["O", 0.9336, 0.3102, 0.5296], ["O", 0.2726, 0.8096, 0.4782], ["O", 0.3112, 0.1701, 0.6513], ["Al", 0.6467, 0.6112, 0.4985], ["O", 0.3489, 0.4658, 0.6225], ["O", 0.7505, 0.5006, 0.5149], ["Y", 0.1994, 0.3488, 0.6617], ["Al", 0.5019, 0.118, 0.7733], ["O", 0.8695, 0.1408, 0.5876], ["Y", 0.0185, 0.0138, 0.827], ["O", 0.9518, 0.3993, 0.7867], ["Y", 0.4549, 0.4274, 0.7328], ["Y", 0.9212, 0.0685, 0.6552], ["Y", 0.8595, 0.9536, 0.9118], ["O", 0.7039, 0.8309, 0.6432], ["O", 0.3335, 0.464, 0.7951], ["Y", 0.3012, 0.273, 0.8134], ["Y", 0.9893, 0.2569, 0.7434], ["O", 0.6587, 0.0996, 0.5341], ["Y", 0.7524, 0.3306, 0.6806], ["Y", 0.4494, 0.6252, 0.8187], ["O", 0.1097, 0.6969, 0.6026], ["Al", 0.8337, 0.7944, 0.6182], ["Y", 0.6246, 0.9854, 0.6788], ["O", 0.268, 0.537, 0.5337], ["O", 0.9779, 0.9157, 0.7693], ["O", 0.7899, 0.2723, 0.4681], ["O", 0.3865, 0.379, 0.9808], ["O", 0.0306, 0.6484, 0.7783], ["O", 0.9696, 0.2708, 0.6688], ["Y", 0.8533, 0.1172, 0.5215], ["Y", 0.2223, 0.8143, 0.9147], ["Y", 0.3442, 0.0438, 0.6009], ["O", 0.763, 0.5029, 0.713], ["Al", 0.0035, 0.5958, 0.6238], ["Y", 0.5525, 0.8001, 0.5999], ["Al", 0.507, 0.4473, 0.6295], ["O", 0.2638, 0.9513, 0.7572], ["O", 0.5307, 0.0099, 0.6185], ["O", 0.244, 0.7311, 0.7069], ["O", 0.1285, 0.1994, 0.8342], ["Al", 0.765, 0.1349, 0.7776], ["O", 0.9584, 0.3204, 0.9609], ["Y", 0.2062, 0.5824, 0.7563], ["Y", 0.4239, 0.8029, 0.7386], ["O", 0.5619, 0.5688, 0.4566], ["Y", 0.1143, 0.871, 0.7255], ["O", 0.2023, 0.9819, 0.5563], ["O", 0.8819, 0.8894, 0.4425], ["O", 0.8245, 0.9622, 0.6991], ["O", 0.5267, 0.352, 0.5862], ["O", 0.7748, 0.6356, 0.8255], ["O", 0.3629, 0.749, 0.599], ["O", 0.9494, 0.898, 0.6198], ["O", 0.423, 0.0848, 0.8193], ["Y", 0.672, 0.6668, 0.6887], ["Y", 0.7431, 0.5395, 0.5842], ["O", 0.1297, 0.6187, 0.4465], ["O", 0.5934, 0.5863, 0.6277], ["O", 0.1034, 0.0295, 0.6901], ["O", 0.7461, 0.4734, 0.9504], ["O", 0.9654, 0.4757, 0.4688], ["Y", 0.704, 0.8325, 0.827], ["O", 0.7676, 0.3657, 0.6129], ["Y", 0.1588, 0.1475, 0.9041], ["O", 0.8478, 0.8591, 0.9788], ["O", 0.1225, 0.1527, 0.9778], ["O", 0.3906, 0.8034, 0.8784], ["Y", 0.7651, 0.2726, 0.9438], ["O", 0.9025, 0.8649, 0.8531], ["Y", 0.3708, 0.7139, 0.5328], ["O", 0.6906, 0.7498, 0.8946], ["O", 0.7469, 0.2904, 0.879], ["O", 0.7782, 0.7484, 0.7433], ["Y", 0.0583, 0.8605, 0.5667], ["Y", 0.0666, 0.5093, 0.9269], ["Y", 0.9639, 0.3138, 0.5962], ["O", 0.6375, 0.1175, 0.4351], ["O", 0.3942, 0.3931, 0.4446], ["O", 0.412, 0.2381, 0.7555], ["O", 0.4573, 0.0206, 0.4727], ["O", 0.7436, 0.7356, 0.4813], ["O", 0.717, 0.1445, 0.6553], ["Y", 0.2668, 0.6383, 0.6459], ["Y", 0.9414, 0.3088, 0.8476], ["O", 0.5608, 0.254, 0.9509], ["Y", 0.9846, 0.6784, 0.844], ["O", 0.4015, 0.1397, 0.546], ["O", 0.2957, 0.7207, 0.7928], ["O", 0.6082, 0.6461, 0.9835], ["O", 0.5113, 0.6113, 0.7502], ["Y", 0.0743, 0.5489, 0.5268], ["O", 0.7959, 0.2132, 0.7327], ["O", 0.7789, 0.7476, 0.5684], ["O", 0.5152, 0.5292, 0.8762], ["O", 0.7415, 0.9777, 0.78], ["O", 0.9921, 0.7189, 0.5213], ["O", 0.4957, 0.018, 0.7314], ["O", 0.2447, 0.2298, 0.4798], ["O", 0.1778, 0.2675, 0.7294], ["O", 0.8994, 0.9333, 0.5295], ["O", 0.647, 0.9902, 0.8766], ["O", 0.9649, 0.1097, 0.8901], ["Y", 0.3347, 0.9069, 0.8229], ["O", 0.4358, 0.8087, 0.9684], ["O", 0.9548, 0.5122, 0.5801], ["O", 0.1813, 0.3511, 0.9046], ["O", 0.5574, 0.6499, 0.5403], ["O", 0.5191, 0.8139, 0.8041], ["O", 0.9025, 0.1611, 0.8025], ["O", 0.2707, 0.0065, 0.9423], ["O", 0.9989, 0.6587, 0.9664], ["Al", 0.8508, 0.3929, 0.4946], ["Y", 0.7136, 0.555, 0.8871], ["Y", 0.5424, 0.8546, 0.9135], ["O", 0.0647, 0.0354, 0.4666], ["O", 0.4078, 0.2742, 0.8702], ["Y", 0.5788, 0.174, 0.8634], ["Al", 0.8352, 0.895, 0.7463], ["Y", 0.6521, 0.1925, 0.5956], ["O", 0.1795, 0.9503, 0.863], ["Y", 0.8503, 0.5675, 0.7667], ["O", 0.095, 0.5188, 0.6575], ["O", 0.7478, 0.0668, 0.9567], ["O", 0.2981, 0.4867, 0.7033], ["O", 0.5142, 0.7961, 0.6818], ["Y", 0.2515, 0.0377, 0.4954], ["O", 0.8611, 0.6502, 0.6396], ["Y", 0.3749, 0.4227, 0.9111], ["O", 0.0382, 0.8778, 0.9397], ["O", 0.4746, 0.8971, 0.5439], ["Y", 0.3313, 0.3604, 0.5616]]}, "structure_after_r2scan": {"lattice_angstrom": [[11.106, 0.0, 0.0], [0.0, 11.106, 0.0], [0.0, 0.0, 32.562]], "sites_fractional": [["Si", 0.9853, 0.9772, 0.4287], ["Ge", 0.276, 0.2775, 0.4323], ["Si", 0.0255, 0.5183, 0.4289], ["Ge", 0.2277, 0.7348, 0.43], ["Si", 0.516, 0.0269, 0.4256], ["Ge", 0.7307, 0.2277, 0.4183], ["Si", 0.4844, 0.4819, 0.424], ["Ge", 0.7693, 0.7741, 0.4281], ["Si", 0.125, 0.3753, 0.3874], ["Ge", 0.3745, 0.1314, 0.3848], ["Si", 0.1167, 0.8695, 0.3852], ["Ge", 0.3745, 0.6259, 0.3857], ["Si", 0.6162, 0.3739, 0.3814], ["Ge", 0.8863, 0.1187, 0.3832], ["Si", 0.6143, 0.8737, 0.3869], ["Ge", 0.8813, 0.6246, 0.3871], ["Si", 0.006, 0.2507, 0.3422], ["Ge", 0.2449, 0.9992, 0.343], ["Si", 0.0006, 0.7475, 0.341], ["Ge", 0.2457, 0.5003, 0.3421], ["Si", 0.4993, 0.2479, 0.3396], ["Ge", 0.746, 0.9966, 0.3421], ["Si", 0.5004, 0.7479, 0.3423], ["Ge", 0.7482, 0.5015, 0.3423], ["Si", 0.1223, 0.125, 0.2984], ["Ge", 0.3778, 0.375, 0.2984], ["Si", 0.1223, 0.625, 0.2984], ["Ge", 0.3778, 0.875, 0.2984], ["Si", 0.6223, 0.125, 0.2984], ["Ge", 0.8778, 0.375, 0.2984], ["Si", 0.6223, 0.625, 0.2984], ["Ge", 0.8778, 0.875, 0.2984], ["Si", 0.0027, 0.0, 0.2558], ["Ge", 0.2472, 0.25, 0.2558], ["Si", 0.0027, 0.5, 0.2558], ["Ge", 0.2472, 0.75, 0.2558], ["Si", 0.5027, 0.0, 0.2558], ["Ge", 0.7472, 0.25, 0.2558], ["Si", 0.5027, 0.5, 0.2558], ["Ge", 0.7472, 0.75, 0.2558], ["Si", 0.1223, 0.375, 0.2132], ["Ge", 0.3778, 0.125, 0.2132], ["Si", 0.1223, 0.875, 0.2132], ["Ge", 0.3778, 0.625, 0.2132], ["Si", 0.6223, 0.375, 0.2132], ["Ge", 0.8778, 0.125, 0.2132], ["Si", 0.6223, 0.875, 0.2132], ["Ge", 0.8778, 0.625, 0.2132], ["Si", 0.0027, 0.25, 0.1705], ["Ge", 0.2472, 0.0, 0.1705], ["Si", 0.0027, 0.75, 0.1705], ["Ge", 0.2472, 0.5, 0.1705], ["Si", 0.5027, 0.25, 0.1705], ["Ge", 0.7472, 0.0, 0.1705], ["Si", 0.5027, 0.75, 0.1705], ["Ge", 0.7472, 0.5, 0.1705], ["Si", 0.1223, 0.125, 0.1279], ["Ge", 0.3778, 0.375, 0.1279], ["Si", 0.1223, 0.625, 0.1279], ["Ge", 0.3778, 0.875, 0.1279], ["Si", 0.6223, 0.125, 0.1279], ["Ge", 0.8778, 0.375, 0.1279], ["Si", 0.6223, 0.625, 0.1279], ["Ge", 0.8778, 0.875, 0.1279], ["Si", 0.0069, 0.9986, 0.0849], ["Ge", 0.2513, 0.2482, 0.0833], ["Si", 0.9979, 0.5044, 0.083], ["Ge", 0.2396, 0.7544, 0.0832], ["Si", 0.4998, 0.0042, 0.0844], ["Ge", 0.7488, 0.2497, 0.084], ["Si", 0.5029, 0.4993, 0.087], ["Ge", 0.7518, 0.745, 0.0853], ["Si", 0.1245, 0.3784, 0.0417], ["Ge", 0.3856, 0.1288, 0.0369], ["Si", 0.112, 0.8758, 0.036], ["Ge", 0.3808, 0.6275, 0.0461], ["Si", 0.6244, 0.3828, 0.0426], ["Ge", 0.8907, 0.1283, 0.0424], ["Si", 0.6225, 0.8747, 0.046], ["Ge", 0.8914, 0.644, 0.0371], ["Si", 0.025, 0.2425, 0.9977], ["Ge", 0.2318, 0.0216, 0.9948], ["Si", 0.9871, 0.794, 0.9807], ["Ge", 0.2752, 0.4899, 0.0011], ["Si", 0.4941, 0.2798, 0.9979], ["Ge", 0.7695, 0.9811, 0.0049], ["Si", 0.5158, 0.7375, 0.0056], ["Ge", 0.727, 0.5331, 0.999], ["O", 0.9288, 0.4711, 0.8731], ["O", 0.2564, 0.5357, 0.9491], ["Y", 0.2729, 0.0891, 0.7139], ["O", 0.5374, 0.3354, 0.6726], ["Al", 0.5119, 0.0149, 0.5217], ["O", 0.1612, 0.2974, 0.5888], ["O", 0.6235, 0.153, 0.7949], ["Al", 0.8449, 0.7643, 0.5233], ["O", 0.1208, 0.639, 0.8804], ["O", 0.9256, 0.2847, 0.5296], ["O", 0.2674, 0.7998, 0.4782], ["O", 0.2925, 0.1209, 0.6495], ["Al", 0.6459, 0.5948, 0.4992], ["O", 0.3455, 0.44, 0.6185], ["O", 0.7504, 0.4846, 0.5158], ["Y", 0.209, 0.3278, 0.6572], ["Al", 0.4934, 0.0846, 0.7725], ["O", 0.864, 0.1102, 0.5869], ["Y", 0.0071, 0.983, 0.8264], ["O", 0.9413, 0.3608, 0.7812], ["Y", 0.4571, 0.3969, 0.7315], ["Y", 0.9045, 0.0415, 0.6564], ["Y", 0.8508, 0.9414, 0.9122], ["O", 0.6952, 0.7929, 0.6449], ["O", 0.3287, 0.4338, 0.7912], ["Y", 0.2995, 0.2462, 0.8147], ["Y", 0.991, 0.2143, 0.7368], ["O", 0.6552, 0.0736, 0.5316], ["Y", 0.7404, 0.296, 0.6794], ["Y", 0.4365, 0.5943, 0.8168], ["O", 0.1096, 0.6603, 0.5993], ["Al", 0.8313, 0.7628, 0.6226], ["Y", 0.6153, 0.9505, 0.678], ["O", 0.2692, 0.5173, 0.5321], ["O", 0.9641, 0.8624, 0.7726], ["O", 0.785, 0.2611, 0.4676], ["O", 0.3828, 0.3707, 0.984], ["O", 0.0236, 0.6088, 0.7729], ["O", 0.9544, 0.2429, 0.6667], ["Y", 0.8514, 0.092, 0.5195], ["Y", 0.195, 0.7886, 0.9157], ["Y", 0.3445, 0.001, 0.5983], ["O", 0.7236, 0.4608, 0.7161], ["Al", 0.0052, 0.5655, 0.6252], ["Y", 0.5545, 0.772, 0.5968], ["Al", 0.5009, 0.4114, 0.6266], ["O", 0.2505, 0.925, 0.7577], ["O", 0.5322, 0.9767, 0.6163], ["O", 0.2313, 0.7107, 0.7044], ["O", 0.1236, 0.173, 0.8316], ["Al", 0.7596, 0.0985, 0.7745], ["O", 0.9558, 0.3099, 0.9601], ["Y", 0.2006, 0.5499, 0.7506], ["Y", 0.4096, 0.7785, 0.7381], ["O", 0.5601, 0.5579, 0.4572], ["Y", 0.0997, 0.8453, 0.7268], ["O", 0.1951, 0.9559, 0.5549], ["O", 0.8709, 0.8927, 0.4436], ["O", 0.8162, 0.9243, 0.6992], ["O", 0.5181, 0.3171, 0.583], ["O", 0.7747, 0.6034, 0.8223], ["O", 0.3576, 0.7398, 0.5974], ["O", 0.9496, 0.8657, 0.6242], ["O", 0.4188, 0.0512, 0.8192], ["Y", 0.6467, 0.6328, 0.6909], ["Y", 0.7435, 0.5116, 0.5856], ["O", 0.1282, 0.6111, 0.4465], ["O", 0.5876, 0.5497, 0.6277], ["O", 0.071, 0.0272, 0.7045], ["O", 0.7436, 0.4656, 0.9487], ["O", 0.9686, 0.4611, 0.4711], ["Y", 0.6955, 0.7978, 0.8275], ["O", 0.759, 0.3341, 0.6121], ["Y", 0.1495, 0.1208, 0.9033], ["O", 0.842, 0.8482, 0.9794], ["O", 0.1224, 0.146, 0.9778], ["O", 0.3672, 0.7747, 0.8799], ["Y", 0.7607, 0.2629, 0.9429], ["O", 0.8917, 0.8364, 0.8555], ["Y", 0.3671, 0.6962, 0.5305], ["O", 0.6629, 0.7053, 0.8883], ["O", 0.735, 0.2745, 0.8779], ["O", 0.7656, 0.7095, 0.7408], ["Y", 0.053, 0.8346, 0.568], ["Y", 0.0682, 0.4902, 0.9228], ["Y", 0.9587, 0.2821, 0.5959], ["O", 0.6311, 0.111, 0.4354], ["O", 0.3901, 0.3887, 0.4454], ["O", 0.4034, 0.2063, 0.7555], ["O", 0.4514, 0.0031, 0.47], ["O", 0.7413, 0.722, 0.4825], ["O", 0.7095, 0.109, 0.654], ["Y", 0.2729, 0.6167, 0.6443], ["Y", 0.9382, 0.2805, 0.8426], ["O", 0.5564, 0.2532, 0.9535], ["Y", 0.9771, 0.652, 0.8382], ["O", 0.3945, 0.1081, 0.5442], ["O", 0.283, 0.6908, 0.79], ["O", 0.6115, 0.6429, 0.9846], ["O", 0.5019, 0.587, 0.7483], ["Y", 0.0755, 0.5272, 0.5319], ["O", 0.7933, 0.1718, 0.7289], ["O", 0.7762, 0.7225, 0.5714], ["O", 0.5059, 0.4909, 0.8721], ["O", 0.7322, 0.9415, 0.779], ["O", 0.9865, 0.6935, 0.5232], ["O", 0.4854, 0.9849, 0.7307], ["O", 0.249, 0.2219, 0.4821], ["O", 0.1775, 0.2573, 0.723], ["O", 0.8967, 0.9085, 0.5322], ["O", 0.6441, 0.9588, 0.8786], ["O", 0.9554, 0.0921, 0.8872], ["Y", 0.3217, 0.876, 0.8236], ["O", 0.4421, 0.8056, 0.9701], ["O", 0.9505, 0.4806, 0.5829], ["O", 0.183, 0.328, 0.9026], ["O", 0.5541, 0.6308, 0.5407], ["O", 0.5065, 0.7837, 0.8056], ["O", 0.8944, 0.1256, 0.8006], ["O", 0.2634, 0.9893, 0.9424], ["O", 0.0348, 0.6673, 0.961], ["Al", 0.8509, 0.3763, 0.4951], ["Y", 0.7066, 0.5162, 0.8816], ["Y", 0.5275, 0.8197, 0.911], ["O", 0.0523, 0.0318, 0.4685], ["O", 0.4076, 0.239, 0.8707], ["Y", 0.5774, 0.1419, 0.8613], ["Al", 0.8236, 0.8543, 0.746], ["Y", 0.6473, 0.1605, 0.5937], ["O", 0.1667, 0.9287, 0.8632], ["Y", 0.8415, 0.5282, 0.7631], ["O", 0.1002, 0.495, 0.6594], ["O", 0.7488, 0.0624, 0.9574], ["O", 0.3113, 0.4682, 0.6988], ["O", 0.4962, 0.766, 0.6805], ["Y", 0.2453, 0.0234, 0.4954], ["O", 0.8635, 0.6182, 0.6419], ["Y", 0.378, 0.3888, 0.9121], ["O", 0.0287, 0.8862, 0.9419], ["O", 0.4744, 0.8729, 0.5411], ["Y", 0.3281, 0.3329, 0.5556]]}, "definitions": "The barrier for holes is the channel's valence edge less the insulator's, and that for electrons is the insulator's conduction edge less the channel's. By our own rule, the glass's valence edge passes over one filled level for every 20 anions, which in oxides usually puts it 0.2 to 0.7 eV under the highest, and with nitrogen can put it further. Its conduction edge passes over up to as many empty levels that are spread over fewer than ten atoms.", "run_times": ["r²SCAN and HSE06 on the channel's crystal in our DFT code (8 atoms): 40 s on 16 vCPUs (AMD EPYC).", "melt, quench and vibrations of the glass with PET-MAD, 6 runs (100 atoms): 1,628 to 1,835 s each on 4 vCPUs (AMD EPYC, Intel Xeon).", "r²SCAN relaxation of the glass in our DFT code, 6 runs (100 atoms): 88 to 340 s each on 16 vCPUs (AMD EPYC, Intel Xeon).", "levels of the glass in our DFT code, once with HSE06 and twice with dielectric-dependent PBE0, 6 runs (100 atoms): 212 to 380 s each on 16 vCPUs (AMD EPYC, Intel Xeon).", "melt and quench of the insulator on the channel with PET-MAD, 10 runs (229 atoms): 735 to 2,636 s each on 16 vCPUs (AMD EPYC, Intel Xeon).", "r²SCAN relaxation of the stack in our DFT code, 10 runs (229 atoms): 164 to 574 s each on 16 vCPUs (AMD EPYC, Intel Xeon)."]}